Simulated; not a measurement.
{"formula": "CrSn(PO4)2", "space_group": "P2_1/m", "property": "relaxed structure and formation energy", "method": {"name": "r²SCAN+U (U = 1 eV on Cr)", "program": "dft", "known_error": "On oxides and halides with a U in our tests, it missed measured formation enthalpies by 0.03 eV per atom and volumes by 1% on average. Its competing phases and elements may have used any of our builds. Put on one zero, their energies agreed within 0.13 meV per atom in nine of ten, but about one magnetic run in fifty ended in another state."}, "notes": ["A learned potential took the relaxation's first steps, and DFT finished it. No distortion of lower symmetry was looked for, except any that an order of spins or orbitals brings, so the crystal may be unstable against one.", "The values with spin–orbit coupling rest on a further run, with no atom moved and the spins started along c. All the others leave it out.", "The hull is built from a list of measured and predicted phases of these elements, in the same method. Most of those were relaxed by a learned potential and then loosely by DFT, which in a few left the potential's cell as it was.", "The energies of the metals with a U, and of O₂, F₂ and Cl₂, each have a shift that is fitted to measured formation enthalpies.", "A label such as P1 counts that element's sites, in the structure's order.", "The formation energy is relative to Cr's fitted energy, grey Sn, black P (measured enthalpies usually start from red P or else from white P, which lies higher) and O₂'s fitted energy.", "Its gap is called direct or indirect in the zone of the magnetic cell, which is twice as large as the crystal's primitive cell and folds its bands.", "In our tests on oxides, the gap in r²SCAN with a U missed measured ones by 0.5 eV on average, and was about as often too wide as too narrow.", "r²SCAN+U can choose the wrong magnetic order, or give one to a crystal that really has none."], "caution": "Some of these results are doubtful; see the notes after them.", "structure": {"cell": {"a": 4.934, "b": 6.034, "c": 9.96, "beta": 91.54}, "sites": [["Cr", "2e", 0.0912, 0.25, 0.2181], ["Sn", "2e", 0.4387, 0.25, 0.7174], ["P", "2e", 0.6085, 0.25, 0.4087], ["P", "2e", 0.8823, 0.25, 0.904], ["O", "2e", 0.1834, 0.25, 0.8701], ["O", "2e", 0.3051, 0.25, 0.3895], ["O", "2e", 0.6856, 0.25, 0.5597], ["O", "2e", 0.8532, 0.25, 0.053], ["O", "4f", 0.2741, 0.5554, 0.1687], ["O", "4f", 0.2556, 0.5457, 0.6591]], "relaxed_in": "r²SCAN+U (U = 1 eV on Cr)", "before_relaxation": {"source": "a calculated one from the Materials Project", "space_group": "P2_1/m", "cell": {"a": 5.032, "b": 6.167, "c": 10.162, "beta": 91.2}, "sites": [["Cr", "2e", 0.0771, 0.25, 0.2174], ["Sn", "2e", 0.4556, 0.25, 0.7168], ["P", "2e", 0.5893, 0.25, 0.4037], ["P", "2e", 0.8998, 0.25, 0.8992], ["O", "2e", 0.2, 0.25, 0.869], ["O", "2e", 0.2893, 0.25, 0.3888], ["O", "2e", 0.6768, 0.25, 0.5518], ["O", "2e", 0.8626, 0.25, 0.0457], ["O", "4f", 0.2527, 0.558, 0.1737], ["O", "4f", 0.2761, 0.5494, 0.6653]]}}, "values": {"formation_energy_eV_per_atom": -2.256, "energy_above_hull_meV_per_atom": 95, "band_gap_eV": 0.62, "gap_is_direct": true, "least_direct_gap_eV": 0.62, "density_g_per_cm3": 4.04, "volume_Å3_per_atom": 12.35, "magnetic_order": "antiferromagnetic", "kind_of_order_is_decided_in_this_method": true, "net_moment_μB_per_formula_unit": 0.0, "formation_energy_with_spin_orbit_eV_per_atom": -2.254, "band_gap_with_spin_orbit_eV": 0.62, "dimensions_of_bonding": 3, "is_polar": false, "nearest_neighbours_Å": {"P–O": 1.5, "Cr–O": 1.98, "Sn–O": 2.0}, "neighbours": {"Cr": "6 O (4 at 1.98 to 2.12 and 2 at 2.46 Å)", "Sn": "6 O at 2.00 to 2.14 Å [SnO₆ octahedron, angles 66 to 119°]", "P1 and P2": "4 O at 1.50 to 1.57 Å", "O1 and O3": "1 P at 1.53 to 1.54 Å and 1 Sn at 2.00 to 2.01 Å (P–O–Sn 128 to 143°)", "O2 and O4": "1 P at 1.50 Å and 1 Cr at 1.98 to 1.99 Å (P–O–Cr 128 to 138°)", "O5": "1 P at 1.57 Å, 1 Cr at 2.12 Å and 1 Sn at 2.14 Å", "O6": "1 P at 1.57 Å, 1 Sn at 2.08 Å (P–O–Sn 128°) and 1 Cr at 2.46 Å"}, "shortest_distances_of_other_pairs_Å": {"Cr–Sn": 3.85}, "lowest_mixture_of_other_formulas": [{"formula": "CrPO4", "space_group": "Imma", "share_of_atoms": 0.5, "formation_energy_eV_per_atom": -2.47, "structure_is_from": "the Materials Project"}, {"formula": "SnPO4", "space_group": "P2_1/c", "share_of_atoms": 0.5, "formation_energy_eV_per_atom": -2.233, "structure_is_by_analogy": true}], "energy_above_that_mixture_meV_per_atom": 95}, "notes_on_the_results": {"notes": ["Through its 6 O, Cr shares an edge with 1 P, and corners with 4 Sn and 4 P. Through its 6 O, Sn shares an edge with 1 P, and corners with 4 Cr and 4 P. Through its 4 O, P1 shares an edge with 1 Cr, and corners with 1 Cr and 3 Sn. Through its 4 O, P2 shares an edge with 1 Sn, and corners with 3 Cr and 1 Sn.", "No other structure of this formula was found to lie lower.", "Occupations of the d shells' natural orbitals, out of 1 for each spin, with U = 1 eV on Cr: Cr, majority 0.99, 0.98 × 3, 0.19 and minority 0.14, 0.07, 0.05, 0.04, 0.03.", "The electrons with a U may settle in several states, and this is the lowest that a search found in this cell."]}, "run_times": {"relaxation_and_ground_state": ["The learned potential PET-OMat, first guess at the structure, which DFT may not use (24 atoms): 10 s on 4 vCPUs (AMD EPYC).", "r²SCAN+U single point, 21 runs (spin-polarised): from 11 s (24 atoms, 72 k-points, light settings) to 54 s (48 atoms, 63 k-points) on 16 vCPUs (AMD EPYC), summing to 7.3 min.", "r²SCAN+U search for the lowest filling of the orbitals (24 atoms, 8 k-points, spin-polarised, light settings): 25 s on 4 vCPUs (AMD EPYC).", "r²SCAN+U search for the lowest filling of the orbitals (48 atoms, 9 k-points, spin-polarised, light settings): 17 s on 16 vCPUs (AMD EPYC).", "r²SCAN+U relaxation (24 atoms, 72 k-points, spin-polarised, 8 steps): 31 s on 16 vCPUs (AMD EPYC).", "r²SCAN+U single point with band energies, 3 runs (48 atoms, spin-polarised): from 40 s (24 k-points, bands at 14 k-points) to 2.6 min (63 k-points, bands at 129 k-points) on 16 vCPUs (AMD EPYC), summing to 4.5 min.", "r²SCAN+U+SOC single point with band energies (48 atoms, 24 k-points, bands at 14 k-points): 13 min on 16 vCPUs (AMD EPYC).", "Together these used 6.9 vCPU-hours."]}}